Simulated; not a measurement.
{"material": "amorphous Ta₅₅Si₄₅ oxide", "family": "amorphous high-κ oxides", "design": {"base": "Ta", "second": "Si", "second_percent": 45, "third": null, "third_percent": 0, "fourth": null, "fourth_percent": 0, "nitrogen": 0}, "nominal_atomic_percent": {"O": 69.47, "Si": 13.74, "Ta": 16.79}, "method": "One cell of this glass, which learned potentials quenched from the melt and DFT then relaxed. One cell's values scatter about the glass's. Springs kept the hot anions from pairing. So fast a quench leaves more disorder than a real glass has, and the composition may really crystallise or unmix. VASP then calculated the cells in r²SCAN+rVV10 at one k-point, without spin. A cell counts as relaxed if no force is over 0.15 eV/Å. A learned potential proposes how the ions follow a strain or a field, and directions in which it slides are pinned. That can leave one cell's modulus a fifth too high. The moduli are Voigt's averages, an upper bound. Neighbours are counted within 1.32 times the cation's usual distance to its three nearest anions, and their means are over the cations. The mean bond length averages each kind of bond's median. The formation energy is from the elements' crystals and molecules, whose runs had their own cutoff and k-meshes, with no correction. The electrons' responses are plain r²SCAN's. The spectrum is of independent electrons on a finer mesh, with the empty bands raised by HSE06's shift. Tauc's line is fitted where α is 30,000 to 200,000 per cm, and no gap is given where it ends well below the cells' lowest transitions. The index is at 633 nm, from ε∞ in a finite field, with that spectrum's dispersion.", "check_against_measurements": {"summary": "Against measurements on dense films and bulk glasses of oxides and oxynitrides, this method's mean error, and its root-mean-square error in a change, were: density 1% low and 5% (45 cases); Young's modulus 18% low and 21% (29 cases); index 1% high and 3% (34 cases); dielectric constant κ 3% low and 37% (76 cases); Tauc gap 13% low and 23% (31 cases, and 1 with no value). Over amorphous materials of all sorts, they were 1% high and 2% for 50 bond lengths, and 1% high and 13% for 53 coordination numbers. No formation energy or thermal conductivity was compared.", "properties": {"density": {"bar": "met", "least_change_taken_as_resolved": "12%"}, "Young's modulus": {"bar": "missed, with an error in a change of 21% (23% among films), against a bar of 11% and 64% for predicting no change", "least_change_taken_as_resolved": "26%"}, "refractive index": {"bar": "missed, with an error in a change of 4.1% among films, against a bar of 3.5% and 19% for predicting no change", "least_change_taken_as_resolved": "7%"}, "dielectric constant κ": {"bar": "missed, with an error in a change of 37% (45% among films), against a bar of 15% and 90% for predicting no change", "least_change_taken_as_resolved": "57%"}, "Tauc gap": {"bar": "missed, with an error in a change of 23%, against a bar of 9% and 39% for predicting no change", "least_change_taken_as_resolved": "26%"}, "mean bond length": {"bar": "missed, with an error in a change of 2.7% among films, against a bar of 2% and 22% for predicting no change", "least_change_taken_as_resolved": "4%"}, "mean coordination number": {"bar": "missed, with an error in a change of 13% (15% among films), against a bar of 10% and 69% for predicting no change", "least_change_taken_as_resolved": "17%"}}}, "atoms_in_the_cell": {"O": 68, "Si": 14, "Ta": 16}, "density_g_per_cm3": 5.198, "youngs_modulus_gpa": 70.443, "mean_coordination": 4.8, "mean_bond_length_angstrom": 1.819, "formation_energy_ev_per_atom": -2.988, "static_dielectric_constant": 9.673, "refractive_index": 1.805, "tauc_gap_ev": 5.046, "bulk_modulus_gpa": 42.626, "shear_modulus_gpa": 28.763, "electronic_dielectric_constant": 3.16, "hse06_gap_between_levels_at_gamma_ev": 5.015, "failures": [], "structure_from_the_learned_potential": {"cubic_cell_side_angstrom": 11.258, "positions_angstrom": {"O": [[4.599, 6.261, 6.553], [9.113, 0.983, 2.374], [5.261, 2.5, 1.311], [4.896, 7.027, 9.039], [7.946, 9.487, 1.63], [10.746, 2.099, 3.831], [5.024, 4.636, 10.376], [1.984, 2.373, 10.907], [9.676, 0.275, 7.248], [1.244, 7.536, 0.201], [4.316, 2.541, 6.606], [3.025, 4.431, 1.727], [0.783, 9.943, 9.939], [6.467, 7.963, 7.119], [2.815, 9.865, 0.641], [11.082, 2.554, 6.523], [3.977, 8.752, 7.087], [0.282, 6.338, 9.424], [10.441, 3.813, 8.842], [0.186, 9.676, 7.415], [5.614, 4.888, 1.842], [2.546, 10.676, 8.002], [0.357, 8.649, 4.786], [6.986, 6.938, 1.114], [9.431, 9.755, 3.695], [2.248, 8.444, 2.795], [9.203, 4.939, 6.74], [7.03, 0.271, 8.462], [9.811, 4.867, 2.454], [4.46, 6.862, 0.373], [7.104, 8.605, 4.085], [4.057, 10.51, 3.09], [7.299, 11.143, 11.023], [6.636, 2.283, 10.15], [7.422, 5.905, 5.194], [4.77, 11.211, 6.499], [1.225, 0.1, 2.867], [7.92, 3.176, 1.259], [2.68, 2.137, 2.482], [0.662, 4.228, 4.718], [10.94, 10.033, 1.477], [7.504, 8.581, 10.457], [0.845, 4.92, 0.327], [8.95, 6.594, 9.031], [9.403, 7.849, 6.08], [2.538, 4.613, 6.454], [7.57, 5.047, 10.715], [2.651, 10.481, 5.347], [10.821, 11.192, 4.975], [1.813, 1.806, 5.031], [10.939, 2.665, 1.381], [0.327, 5.963, 6.789], [8.489, 2.408, 7.029], [4.903, 7.505, 2.717], [6.644, 1.411, 5.606], [8.336, 3.337, 4.163], [6.246, 4.148, 6.698], [0.21, 6.919, 2.725], [4.531, 4.308, 4.285], [8.216, 10.043, 6.025], [2.726, 5.89, 9.946], [1.896, 6.548, 4.713], [0.476, 0.894, 8.644], [9.068, 1.449, 9.624], [5.475, 9.506, 0.834], [9.747, 6.81, 0.626], [4.429, 1.571, 4.217], [8.948, 7.312, 3.015]], "Si": [[4.94, 7.515, 7.494], [1.003, 10.635, 8.467], [8.312, 8.793, 3.005], [0.427, 2.645, 5.04], [3.467, 10.249, 6.737], [1.289, 6.114, 10.637], [1.196, 7.676, 3.772], [1.33, 5.37, 5.677], [7.003, 9.659, 0.323], [10.035, 6.425, 2.214], [4.292, 6.068, 10.216], [5.024, 1.382, 5.741], [5.516, 6.496, 1.596], [7.546, 0.973, 9.879]], "Ta": [[7.841, 0.454, 6.804], [7.911, 3.979, 5.872], [1.068, 9.358, 0.414], [7.605, 7.66, 5.652], [10.349, 9.616, 5.872], [10.266, 1.977, 8.157], [6.375, 3.654, 0.149], [1.477, 3.233, 1.055], [8.201, 6.804, 10.811], [2.682, 0.535, 3.908], [4.211, 3.347, 2.594], [4.401, 4.413, 6.108], [10.339, 5.562, 8.188], [10.53, 0.018, 3.057], [9.345, 2.994, 2.454], [3.999, 9.075, 2.001]]}}, "structure_relaxed_by_dft": {"cubic_cell_side_angstrom": 11.182, "positions_angstrom": {"O": [[4.571, 6.257, 6.524], [8.957, 0.935, 2.419], [5.205, 2.445, 1.293], [4.888, 7.007, 9.018], [7.948, 9.41, 1.614], [10.667, 2.085, 3.793], [4.917, 4.585, 10.293], [2.04, 2.338, 10.793], [9.618, 0.256, 7.204], [1.255, 7.463, 0.221], [4.273, 2.524, 6.583], [2.96, 4.381, 1.759], [0.837, 9.877, 9.973], [6.444, 7.961, 7.108], [2.876, 9.832, 0.624], [11.032, 2.535, 6.475], [3.942, 8.72, 7.088], [0.206, 6.348, 9.356], [10.379, 3.847, 8.763], [0.231, 9.614, 7.437], [5.568, 4.83, 1.824], [2.572, 10.671, 8.009], [0.38, 8.592, 4.786], [6.906, 6.908, 1.074], [9.382, 9.641, 3.712], [2.136, 8.465, 2.668], [9.207, 4.831, 6.591], [6.986, 0.23, 8.393], [9.762, 4.79, 2.394], [4.363, 6.804, 0.394], [7.021, 8.55, 4.061], [4.071, 10.429, 3.121], [7.268, 11.11, 10.978], [6.528, 2.262, 10.003], [7.351, 5.862, 5.208], [4.788, 11.139, 6.439], [1.218, 0.062, 2.811], [7.858, 3.124, 1.177], [2.662, 2.08, 2.437], [0.666, 4.227, 4.653], [10.804, 9.928, 1.494], [7.47, 8.555, 10.344], [0.825, 4.853, 0.292], [8.804, 6.548, 8.881], [9.37, 7.762, 6.137], [2.522, 4.59, 6.405], [7.464, 5.009, 10.606], [2.624, 10.431, 5.347], [10.773, 11.114, 4.954], [1.827, 1.812, 4.982], [10.858, 2.531, 1.329], [0.358, 6.001, 6.693], [8.455, 2.37, 6.99], [4.831, 7.42, 2.733], [6.622, 1.504, 5.56], [8.235, 3.307, 4.079], [6.218, 4.123, 6.757], [0.176, 6.871, 2.714], [4.577, 4.275, 4.286], [8.175, 9.932, 5.981], [2.664, 5.87, 9.805], [1.95, 6.526, 4.615], [0.471, 0.9, 8.655], [8.999, 1.473, 9.562], [5.487, 9.434, 0.843], [9.665, 6.757, 0.596], [4.411, 1.579, 4.167], [8.839, 7.205, 3.014]], "Si": [[4.923, 7.499, 7.474], [1.035, 10.571, 8.505], [8.25, 8.711, 2.999], [0.437, 2.642, 4.988], [3.456, 10.217, 6.727], [1.24, 6.074, 10.539], [1.176, 7.649, 3.724], [1.353, 5.37, 5.598], [7.005, 9.61, 0.315], [9.941, 6.357, 2.181], [4.218, 6.033, 10.143], [5.002, 1.401, 5.697], [5.453, 6.44, 1.59], [7.483, 0.974, 9.791]], "Ta": [[7.788, 0.44, 6.735], [7.825, 3.922, 5.812], [1.11, 9.273, 0.541], [7.574, 7.631, 5.64], [10.301, 9.561, 5.897], [10.218, 2.001, 8.117], [6.281, 3.602, 0.114], [1.466, 3.165, 1.015], [8.123, 6.756, 10.689], [2.665, 0.52, 3.866], [4.193, 3.308, 2.605], [4.391, 4.4, 6.11], [10.249, 5.585, 8.051], [10.432, 11.18, 3.036], [9.257, 2.929, 2.401], [4.012, 9.026, 1.981]]}}, "run_times": ["melt and quench on the learned potential PET-MAD-S 1.6 (with VASP's single points, to correct its pressure), 6 runs (98 to 102 atoms): 6,435 to 6,828 s each on 4 vCPUs (AMD EPYC).", "r²SCAN+rVV10 relaxation in VASP, 6 runs (98 to 102 atoms): 560 to 1,610 s each on 16 vCPUs (AMD EPYC).", "r²SCAN response to a field in VASP, 4 runs (98 to 102 atoms): 1,042 to 2,928 s each on 16 vCPUs (AMD EPYC, Intel Xeon).", "r²SCAN+rVV10 force constants in VASP, 4 runs (98 to 102 atoms): 565 to 1,143 s each on 16 vCPUs (AMD EPYC, Intel Xeon).", "r²SCAN+rVV10 elastic constants in VASP, 6 runs (98 to 102 atoms): 861 to 2,940 s each on 16 vCPUs (AMD EPYC).", "HSE06 levels in VASP, 4 runs (98 to 102 atoms): 181 to 257 s each on 16 vCPUs (AMD EPYC, Intel Xeon).", "r²SCAN optical spectrum in VASP, 4 runs (98 to 102 atoms): 691 to 1,094 s each on 16 vCPUs (AMD EPYC).", "r²SCAN response to a field in VASP (again, by damped steps, as the Born charges had missed their sum rule), 3 runs (98 to 102 atoms): 2,968 to 4,446 s each on 16 vCPUs (AMD EPYC)."]}